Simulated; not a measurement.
{"formula": "Sc4Nb2N3S3", "space_group": "C2/c", "property": "Bader charges", "method": {"name": "r²SCAN, with Bader's analysis of the density", "program": "our DFT code", "known_error": "In our tests on over 100 crystals, our DFT code's and VASP's mean charges of an element differed by 0.01 e in the median, and by about 0.3 e at most, in perchlorates, where our DFT code's match a calculation with all the electrons."}, "notes": ["A Bader charge is not an oxidation state: in a salt it's usually smaller, and in an alloy it also counts how the atoms share the space.", "Our own script averages the atoms' charges, and gives any maximum of the density on a bond between two like atoms of a non-metal or metalloid to those atoms.", "Electrons between the atoms, as in an electride, count as an atom's unless the density has a maximum there."], "values": {"mean_charges_e": {"Sc": 1.71, "Nb": 1.42, "N": -1.87, "S": -1.36}, "mean_basin_volumes_Å3": {"Sc": 9.4, "Nb": 13.5, "N": 13.1, "S": 21.1}}, "structure": {"cell": {"a": 9.966, "b": 5.811, "c": 12, "beta": 105.77}, "sites": [["Sc", "8f", 0.1163, 0.0866, 0.1007], ["Sc", "8f", 0.2186, 0.0817, 0.3993], ["Nb", "8f", 0.0479, 0.4235, 0.9099], ["N", "4c", 0.25, 0.25, 0], ["N", "8f", 0.0879, 0.2357, 0.5002], ["S", "4e", 0, 0.903, 0.25], ["S", "8f", 0.1604, 0.4203, 0.2513]], "relaxed_in": "r²SCAN", "starting_structure": "a calculated one from the Open Quantum Materials Database"}, "ground_state": {"method": "r²SCAN", "program": "our DFT code", "energy_above_hull_meV_per_atom": 121, "magnetic_order": "none"}, "run_times": {"this_property": ["Our DFT code, r²SCAN single point with Bader charges (24 atoms, 288 k-points): 32 s on 16 vCPUs (Intel Xeon)."]}}